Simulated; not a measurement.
{"formula": "C8H2Ni2O6", "space_group": "R-3", "property": "magnetic ground state among collinear orders", "method": {"name": "r²SCAN+rVV10", "program": "dft", "known_error": "On insulators without a U in our tests, it told rightly whether a magnet has a net moment or is an antiferromagnet in 124 of 135, missed measured ordered moments by 0.4 μB on average, and gave an order to 9 of 22 that really have none. Its competing phases and elements may have used any of our builds. Put on one zero, their energies agreed within 0.13 meV per atom in nine of ten, but about one magnetic run in fifty ended in another state."}, "notes": ["The moments are spins alone, and a site's is that within a sphere whose radius is about 0.4 of its atom's shortest bond.", "A label such as O1 counts that element's sites, in the structure's order.", "Without a U, the gap in r²SCAN+rVV10 of a compound with moments on an open d shell can be several times too narrow."], "caution": "Some of these results are doubtful; see the notes after them.", "structure": {"cell": {"a": 25.663, "c": 6.705}, "sites": [["Ni", "18f", 0.0183, 0.3052, 0.1863], ["H", "18f", 0.0306, 0.526, 0.1504], ["C", "18f", 0.0044, 0.4584, 0.3753], ["C", "18f", 0.0118, 0.4188, 0.2325], ["C", "18f", 0.0133, 0.5574, 0.422], ["C", "18f", 0.017, 0.5146, 0.3043], ["O", "18f", -0.0002, 0.3665, 0.2935], ["O", "18f", 0.0275, 0.6102, 0.3366], ["O", "18f", 0.0292, 0.4357, 0.0572]], "relaxed_in": "r²SCAN+rVV10", "starting_structure": "a measured one from the Crystallography Open Database"}, "values": {"magnetic_order": "antiferromagnetic", "kind_of_order_is_decided_in_this_method": true, "net_moment_μB_per_formula_unit": 0.0, "site_moments_μB": {"Ni": [1.61, -1.61], "O1": [0.08, -0.08], "O2": [0.07, -0.07], "O3": [0.04, -0.04]}, "list_of_orders": [{"order": "the ground state's order (spins opposed in none of the Ni–Ni pairs at 2.87 Å and all at 7.28 Å)", "energy_meV_per_magnetic_atom": -2.3}, {"order": "parallel spins", "energy_meV_per_magnetic_atom": 0}, {"order": "spins opposed in 1/3 of the Ni–Ni pairs at 2.87 Å and none at 7.28 Å", "energy_meV_per_magnetic_atom": 1.4}, {"order": "spins opposed in 1/3 of the Ni–Ni pairs at 2.87 Å and 2/3 at 7.28 Å", "energy_meV_per_magnetic_atom": 1.6}, {"order": "spins opposed in all of the Ni–Ni pairs at 2.87 Å and none at 7.28 Å", "energy_meV_per_magnetic_atom": 7.3}]}, "ground_state": {"method": "r²SCAN+rVV10", "program": "dft", "energy_above_hull_meV_per_atom": 270}, "notes_on_the_results": {"notes": ["By their coarse meshes of k-points, the list's energies can be several meV off.", "Spins are parallel out to 6.70 Å, and opposed in all of the Ni–Ni pairs at 7.28 Å and in all at 8.01 Å.", "This is the lowest state found from 12 collinear starts. The list's distances and energies, per Ni, are from rougher runs with fewer k-points, on the structure relaxed from parallel spins. With the full k-points, and relaxed only where that promised a gain, this state lies 2.3 meV per Ni below parallel spins. Relaxing this order promised next to no gain, so its structure is the one to which the parallel start relaxed. The list leaves out further states, from +2.4 up."]}}